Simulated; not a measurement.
{"defect": "interstitial O", "place": "1.5 Å from the electrode's outer plane at interface 2", "stack": "amorphous HfO₂ between Ru(0001) electrodes", "series": ["Interstitial O, in a stack of amorphous HfO₂ between Ru(0001) electrodes, by its depth", "Interstitial O at the interface, for amorphous HfO₂ between electrodes, by the electrode", "Interstitials at interface 2, in a stack of amorphous HfO₂ between Ru(0001) electrodes, by the element"], "model": "The clean cell has 204 atoms and an area of 95 Å², with sides of 9.8 and 9.8 Å. It repeats the electrode and the oxide with no vacuum, so it's a shorted capacitor with two interfaces, whose outer planes of metal are 19.0 Å apart. The electrode is 5 atomic planes of hcp Ru(0001). It has r²SCAN's lattice. The oxide has its exact formula, with no further oxygen for the electrode. So thin a glass lies partly in layers along the electrodes. The learned potential PET-MAD melted the oxide and cooled it over 19 ps to its bulk's density, with springs that kept the electrode whole and the layers from mixing. r²SCAN took the lowest of 2 such stacks, tried 14 local disturbances on it (none of the last round lowered it by over 0.06 eV), and relaxed its atoms and period. It is one model, and a real interface has many structures. A barrier comes from a straight line through the oxide's inner potentials, extended towards the metal, though in a glass they can bend. ", "method": "Plane-wave PAW DFT, with waves that fade out about a cutoff of 510 eV and end at 561, a shifted 2×2×1 k-mesh and 0.2 eV of Gaussian smearing, extrapolated to none. The meta-GGA r²SCAN relaxed all the atoms. The screened hybrid HSE06, the meta-GGA LAK and the GGA PBEsol are single points on its structures. Each functional's last run had a search for lower electronic states, and a free spin unless a note says otherwise. A hybrid gives the oxide the widest gap of these, and is the least suited to the metal. The learned potential PET-MAD tried it in 14 voids of this region, and relaxed 26 more starts around the best. r²SCAN relaxed 4 of the resulting forms. Before r²SCAN's lowest form was chosen, another learned potential relaxed 64 distortions of the best so far, and r²SCAN relaxed 1 of the new forms that it gave. The lattice is the clean stack's. Every formation energy includes r²SCAN's step to a 4×4×1 mesh, which is +0.02 eV. The oxide's band edges are its bulk's in the same functional, lined up by the potential at its inner atoms. A glass's lie in the tails of its bands. The cell is neutral, so any charge on the defect comes from the electrodes, whose Fermi level sets it. Every value is for this cell's 10.5 × 10¹³ defects per cm², with no correction to a lone defect. Inside the oxide that density favours smaller charges, lowers a positive defect's levels and raises a negative one's. No value has vibrations or temperature.", "known_errors": "Against 10 measured barriers for electrons, in stacks with stoichiometric interfaces, HSE06 was 1.34 eV off on average (42% of their size), mostly too low. That failed our check, as it did no better between like cases than predicting no change. Against 8 measured barriers for electrons, in stacks with oxidised interfaces, HSE06 was 0.80 eV off on average (25% of their size), mostly too low. That failed our check, as it did no better between like cases than predicting no change. A defect's shift of the barrier had the measured sign in 9 of 9 cases in HSE06, as a median over sites, though 7 of those medians were under 0.1 eV. No formation energy or size of a shift was checked. Where this model's barriers differ from a real gate's, a defect inside the oxide can take another charge there, and its energy differs by about its charge times that. In r²SCAN, doubling the cell's area (at one k-point) lowered the formation energies of charged defects inside the oxide by 0.07 to 0.21 eV in HfO₂ (four cases, averaging 3.5% of their mean size) and by 0.4 to 0.5 eV in SiO₂ (three, 23%). It moved two in amorphous Al₂O₃ by −0.1 and +0.7 eV, the second of which had rebuilt the small cell's glass, and two at an interface by up to 0.06 eV. A harder search, from other random starts, agreed within 0.02 eV in 22 of 23 sampled cases, and lowered one O vacancy in a glass by 1.4 eV (23%). Both used only PET-MAD. Further starts from another learned potential lowered 5 of 50 cases by over 0.1 eV, by a median of 0.4 eV (19%) and up to 4.8, and the method says whether this case had those. No search annealed, so a lower form can still be missed, above all in a glass.", "notes": ["With a free spin HSE06 makes a false magnet of this electrode (0.26 μB on its average atom), so its values here have no spin.", "In LAK the spins of far atoms differ from the clean stack's, which adds noise to that energy."], "conventions": "A formation energy exchanges atoms with O₂ molecules. Edges and peaks count from the Fermi level, and the near atoms' places from the defect, with z rising through the oxide from interface 1 to 2. The barrier runs from the Fermi level to the oxide's conduction edge. The bands' shift fades towards a far electrode because the two are shorted. The barrier's shift follows that of the bands back to the nearer interface, and a positive one raises the electrode's effective work function. A peak is one in the density of Kohn–Sham states on the oxide's atoms near the defect, between −5 and +2.8 eV, and isn't a charge transition level. An orbital of both spins that lay wholly on those atoms would count as two states.", "formation_energy_eV": {"HSE06": -3.05, "LAK": -3.16, "r²SCAN": -3.27, "PBEsol": -3.2}, "electron_barrier_of_the_clean_interface_eV": {"HSE06": 2.7, "LAK": 2.25, "r²SCAN": 2.17, "PBEsol": 1.89}, "shift_of_that_barrier_eV": {"HSE06": 0.06, "LAK": 0.04, "r²SCAN": 0.05, "PBEsol": 0.05}, "agreement_of_the_functionals": {"formation_energy": "the same sign in all, with a spread of 0.22 eV, or 7% of its mean size", "shift_of_the_barrier": "the same sign in all, with a spread of 0.02 eV"}, "relaxed_structure": {"r²SCAN": {"bonds_angstrom": {"O205": {"Ru15": 2.06, "Hf107": 2.12, "Hf79": 2.18, "Ru1": 2.25, "Ru12": 2.26}}, "largest_move_of_a_host_atom_angstrom": {"within 5 Å": 0.44, "beyond": 0.14}, "near_atoms_angstrom": {"O205": [0.0, 0.0, 0.0], "Ru15": [-0.32, 1.28, 1.58], "Hf107": [0.87, -0.96, -1.68], "Hf79": [-1.67, 0.92, -1.06], "Ru1": [-1.1, -1.25, 1.52], "Ru12": [1.5, -0.6, 1.58], "O78": [-1.21, -1.08, -1.8], "O139": [2.31, 0.46, -1.41], "O154": [-0.07, 2.08, -1.84], "O101": [1.39, -2.7, -0.78], "Ru11": [2.26, 1.94, 1.57], "Ru4": [-3.09, 0.59, 1.48], "O166": [-3.48, 0.21, -0.59], "O156": [0.28, -0.17, -3.54], "Ru13": [0.81, -3.21, 1.42], "Hf82": [2.13, 2.6, -1.48], "Ru17": [-1.52, 0.21, 3.57]}}}, "other_minima_without_the_electronic_search": {"r²SCAN": [{"eV_higher": 0.16, "bonded_to": "three Ru and two Hf"}, {"eV_higher": 0.21, "bonded_to": "three Ru and two Hf"}]}, "electrons": {"HSE06": {"oxide_edges_nearest_the_defect_in_the_clean_stack_eV": {"valence": -2.85, "conduction": 2.7}, "those_edges_as_the_layer_of_defects_shifts_them_eV": {"valence": -2.82, "conduction": 2.74}, "peaks_that_it_adds_in_that_gap": "none found", "bader_electrons_gained_by_the_electrode": -1.01, "bader_charges": {"O205": -1.24, "Ru15": 0.08, "Hf107": 2.71, "Hf79": 2.62, "Ru1": 0.12, "Ru12": 0.12}, "their_changes_from_the_clean_stack": {"Ru15": 0.41, "Hf107": 0.09, "Hf79": 0.09, "Ru1": 0.12, "Ru12": 0.31}, "shift_of_the_oxide's_bands_eV_by_distance_from_that_interface": {"4 Å": 0.02, "7 Å": 0.04, "10 Å": 0.03, "12 Å": 0.02, "15 Å": 0.01}}, "LAK": {"oxide_edges_nearest_the_defect_in_the_clean_stack_eV": {"valence": -2.34, "conduction": 2.25}, "those_edges_as_the_layer_of_defects_shifts_them_eV": {"valence": -2.31, "conduction": 2.27}, "peaks_that_it_adds_in_that_gap": "none found", "bader_electrons_gained_by_the_electrode": -1.04, "bader_charges": {"O205": -1.26, "Ru15": 0.09, "Hf107": 2.71, "Hf79": 2.63, "Ru1": 0.12, "Ru12": 0.11}, "their_changes_from_the_clean_stack": {"Ru15": 0.42, "Hf107": 0.1, "Hf79": 0.08, "Ru1": 0.12, "Ru12": 0.31}, "spin_on_the_near_atoms_muB": 0.44, "shift_of_the_oxide's_bands_eV_by_distance_from_that_interface": {"4 Å": 0.02, "7 Å": 0.04, "10 Å": 0.02, "12 Å": 0.02, "15 Å": 0.02}}, "r²SCAN": {"oxide_edges_nearest_the_defect_in_the_clean_stack_eV": {"valence": -2.27, "conduction": 2.17}, "those_edges_as_the_layer_of_defects_shifts_them_eV": {"valence": -2.23, "conduction": 2.21}, "peaks_that_it_adds_in_that_gap": "none found", "bader_electrons_gained_by_the_electrode": -0.98, "bader_charges": {"O205": -1.23, "Ru15": 0.09, "Hf107": 2.66, "Hf79": 2.57, "Ru1": 0.12, "Ru12": 0.12}, "their_changes_from_the_clean_stack": {"Ru15": 0.4, "Hf107": 0.1, "Hf79": 0.09, "Ru1": 0.12, "Ru12": 0.31}, "spin_on_the_near_atoms_muB": 0.0, "shift_of_the_oxide's_bands_eV_by_distance_from_that_interface": {"4 Å": 0.03, "7 Å": 0.04, "10 Å": 0.02, "12 Å": 0.02, "15 Å": 0.01}}, "PBEsol": {"oxide_edges_nearest_the_defect_in_the_clean_stack_eV": {"valence": -2.0, "conduction": 1.89}, "those_edges_as_the_layer_of_defects_shifts_them_eV": {"valence": -1.97, "conduction": 1.92}, "peaks_that_it_adds_in_that_gap": "none found", "bader_electrons_gained_by_the_electrode": -0.91, "bader_charges": {"O205": -1.16, "Ru15": 0.08, "Hf107": 2.55, "Hf79": 2.45, "Ru1": 0.12, "Ru12": 0.11}, "their_changes_from_the_clean_stack": {"Ru15": 0.37, "Hf107": 0.1, "Hf79": 0.09, "Ru1": 0.11, "Ru12": 0.29}, "spin_on_the_near_atoms_muB": 0.0, "shift_of_the_oxide's_bands_eV_by_distance_from_that_interface": {"4 Å": 0.03, "7 Å": 0.04, "10 Å": 0.02, "12 Å": 0.02, "15 Å": 0.01}}}, "run_times": ["survey of an interstitial's places with the learned potential PET-MAD (205 atoms): 101 s on 16 vCPUs (Intel Xeon).", "search of the defect's forms with the learned potential PET-MAD (205 atoms): 267 s on 16 vCPUs (AMD EPYC).", "relaxation with r²SCAN, 6 runs (204 to 205 atoms): 102 to 765 s each on 16 vCPUs (AMD EPYC, Intel Xeon).", "single point with r²SCAN, 4 runs (204 to 205 atoms): 459 to 1,847 s each on 16 vCPUs (AMD EPYC).", "relaxations with a learned potential, and not DFT (205 atoms): 13 s on one shared H100.", "single point with HSE06, 3 runs (204 to 205 atoms): 63 to 1,235 s each on one H200.", "single point with LAK, 2 runs (204 to 205 atoms): 5,445 to 6,884 s each on 16 vCPUs (AMD EPYC).", "single point with PBEsol, 2 runs (204 to 205 atoms): 479 to 1,218 s each on 16 vCPUs (AMD EPYC)."]}